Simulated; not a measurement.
{"formula": "Sc5As4S", "space_group": "Immm", "property": "electric field gradients and quadrupole couplings", "method": {"name": "r²SCAN", "program": "dft", "known_error": "In our tests on 74 crystals, 83 quadrupole couplings of various elements lay typically 10% from the measured ones, and within 25% four times in five, though small ones can be far off."}, "notes": ["The gradients are for atoms at rest. Vzz is the tensor's principal value of largest size. A coupling is the size of eQVzz/h, for the isotope's tabulated quadrupole moment Q (Stone, IAEA, INDC(NDS)-0833, 2021). A site's number counts its element's sites in the structure's order."], "caution": "Some of these results are doubtful; see the notes after them.", "values": {"sites": {"Sc1": {"Vzz_1e21_V_per_m2": 3.43, "asymmetry": 0.04, "isotope": "45Sc", "quadrupole_coupling_size_MHz": 18.3, "highest_NQR_line_MHz": 3.91}, "Sc2": {"Vzz_1e21_V_per_m2": -0.36, "asymmetry": 0.16, "isotope": "45Sc", "quadrupole_coupling_size_MHz": 1.92, "highest_NQR_line_MHz": 0.411}, "Sc3": {"Vzz_1e21_V_per_m2": -1.28, "asymmetry": 0.22, "isotope": "45Sc", "quadrupole_coupling_size_MHz": 6.79, "highest_NQR_line_MHz": 1.45}, "As1": {"Vzz_1e21_V_per_m2": 0.34, "asymmetry": 0.88, "Vzz_axis": "along b (towards a neighbouring Sc)", "isotope": "75As", "quadrupole_coupling_size_MHz": 2.57, "highest_NQR_line_MHz": 1.44}, "As2": {"Vzz_1e21_V_per_m2": 0.28, "asymmetry": 0.84, "Vzz_axis": "along b (towards a neighbouring Sc)", "isotope": "75As", "quadrupole_coupling_size_MHz": 2.09, "highest_NQR_line_MHz": 1.16}, "S": {"Vzz_1e21_V_per_m2": 0.67, "asymmetry": 0.37, "isotope": "33S", "quadrupole_coupling_size_MHz": 1.13, "highest_NQR_line_MHz": 0.577}}}, "structure": {"cell": {"a": 3.839, "b": 5.425, "c": 19.173}, "sites": [["Sc", "2a", 0, 0, 0], ["Sc", "4i", 0, 0, 0.2001], ["Sc", "4i", 0, 0, 0.3998], ["As", "4j", 0.5, 0, 0.0989], ["As", "4j", 0.5, 0, 0.3014], ["S", "2d", 0.5, 0, 0.5]], "relaxed_in": "r²SCAN", "starting_structure": "a calculated one from the Alexandria database"}, "ground_state": {"method": "r²SCAN", "program": "dft", "energy_above_hull_meV_per_atom": 3, "magnetic_order": "none"}, "notes_on_the_results": {"notes": ["By Löwdin's projections, As1's p orbital along the axis of Vzz holds 1.39 electrons, and the two across it 1.39 each on average; As2's p orbital along the axis of Vzz holds 1.38 electrons, and the two across it 1.39 each on average. These counts move charge from anions to cations, so they compare only between sites with like neighbours, and to about 0.03 electron. In our tests an imbalance of under 0.2 electron followed the gradient poorly.", "At Sc1, Sc2, Sc3 and S, a coarser mesh of k-points may change the gradient by up to a quarter, or by 0.04 × 10²¹ V/m² where it is small.", "Where the asymmetry is near 1, Vzz's sign and axis say little."]}, "run_times": {"this_property": ["r²SCAN single point with electric field gradients, 2 runs (10 atoms): 8 s (960 k-points) and 20 s (2,160 k-points) on 16 vCPUs (AMD EPYC).", "r²SCAN single point (10 atoms, 480 k-points): 33 s on 4 vCPUs (AMD EPYC).", "Together these used 9.7 vCPU-minutes."]}}